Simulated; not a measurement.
{"formula": "Rb2KCuF6", "space_group": "Fm-3m", "property": "refractive index and optical absorption", "method": {"name": "r²SCAN by independent particles, moved to HSE06's gap, without excitons, local fields, phonons or spin–orbit coupling", "program": "dft", "known_error": "We have no test on magnets, and in our tests on 54 other crystals with direct gaps over 1.2 eV, it missed the refractive index measured below the gap by 3% on average."}, "notes": ["In a magnet one shift for all transitions is crude, and those within an ion's own shell, which colour many such crystals, are missing.", "The onsets share the error of HSE06's gap. In our tests on 44 magnetic insulators of 3d metals, HSE06 missed the measured gap, mostly an edge of absorption, by 0.7 eV on average, and was usually too wide.", "The remaining notes are on the crystal's structure and ground state.", "r²SCAN can choose the wrong magnetic order, or give one to a crystal that really has none."], "caution": "Some of these results are doubtful; see the notes after them.", "structure": {"cell": {"a": 8.754}, "sites": [["Rb", "8c", 0.25, 0.25, 0.25], ["K", "4a", 0, 0, 0], ["Cu", "4b", 0.5, 0.5, 0.5], ["F", "24e", 0.2841, 0, 0]], "relaxed_in": "r²SCAN", "starting_structure": "a calculated one from the Materials Project"}, "values": {"refractive_index_at_long_wavelengths": 1.5, "electronic_permittivity": 2.26, "refractive_index_at_589_nm": 1.52, "abbe_number": 34, "onset_of_direct_absorption_at_1_per_μm_eV": 4.39, "onset_above_band_gap_eV": 0.0, "onset_of_direct_absorption_at_10_per_μm_eV": 4.41, "direct_absorption_at_589_nm_per_μm": 0, "efficiency_of_an_ideal_solar_cell_0.5_μm_thick_by_direct_absorption_percent": 0.0}, "ground_state": {"method": "r²SCAN", "program": "dft", "energy_above_hull_meV_per_atom": 0, "magnetic_order": "antiferromagnetic"}, "notes_on_the_results": {"notes": ["Every transition is moved up by 2.05 eV, which makes the least direct gap 4.39 eV, as in HSE06. That is also its band gap.", "The transition across r²SCAN's least direct gap is weak: its Kane energy 2|p|²/m is 0.02 eV, as a mean over polarisations. The first transition at that point whose mean Kane energy is 1 eV or more lies 2.46 eV higher. But absorption is strong just above that gap, so the transition across the least direct gap doesn't describe the edge.", "Up to 11 eV, the mean ε₂, smoothed by 0.1 eV, has peaks of 3.8 at 5.4 eV and 6.4 at 6.9 eV.", "The order of its spins splits polarisations that the given structure makes alike, so the spread of the onsets is unsure, and the birefringence may owe something to that order.", "The remaining notes are on the crystal's structure and ground state.", "Without a U, the gap in r²SCAN of a compound with moments on an open d shell can be several times too narrow."]}, "run_times": {"this_property": ["HSE06 single point with band energies (20 atoms, 25 k-points, bands at 4 k-points, spin-polarised): 18 s on 16 vCPUs (AMD EPYC).", "r²SCAN single point with independent-particle optics (20 atoms, 108 k-points, 156 bands, k·p interpolation between the k-points, spin-polarised): 46 s on 16 vCPUs (Intel Xeon).", "r²SCAN single point with independent-particle optics (20 atoms, 108 k-points, 1 k-point for the optics, 31 empty bands, spin-polarised): 8 s on 16 vCPUs (AMD EPYC).", "Together these used 19 vCPU-minutes."]}}